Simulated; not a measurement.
{"formula": "Mn7ZnN2", "space_group": "P4/mmm", "property": "plasma frequency and Fermi velocity", "method": {"name": "r²SCAN", "program": "The DFT code and BoltzTraP2 26.3.1", "known_error": "In our tests on 28 metals, its plasma frequencies missed the measured ones by 13% in the median and were mostly too high, most of all in the magnets Fe and FeSn, at 1.7 and 2.6 times the measured."}, "notes": ["BoltzTraP2 interpolated the bands from 405 irreducible k-points. The sums over the Fermi surface are at 300 K, without spin–orbit coupling. The plasma frequency is Drude's, unscreened. All electrons are taken to have one mean free path λ, which isn't calculated. Correlations that make electrons heavier are left out.", "These are the figures of the magnetic order that is given, and can change much with that order.", "The remaining notes are on the crystal's structure and ground state.", "r²SCAN can give a metal moments that are too large, or that the real one lacks, and can choose the wrong order.", "r²SCAN's large moments on Mn made several metals' volumes over 5% too large in our tests."], "structure": {"cell": {"a": 3.967, "c": 7.715}, "sites": [["Mn", "1a", 0, 0, 0], ["Mn", "1b", 0, 0, 0.5], ["Mn", "1c", 0.5, 0.5, 0], ["Mn", "4i", 0, 0.5, 0.2371], ["Zn", "1d", 0.5, 0.5, 0.5], ["N", "2g", 0, 0, 0.2471]], "relaxed_in": "r²SCAN", "starting_structure": "a calculated one, made by putting other elements into a structure from the Materials Project or the Crystallography Open Database and relaxing it with the learned potential PET-OMat"}, "values": {"plasma_frequency_eV": 2.38, "rms_fermi_velocity_1e5_m_per_s": 3.28, "resistivity_times_mean_free_path_1e-16_ohm_m2": 32.5, "lowest_plasma_frequency_eV": 1.63, "highest_plasma_frequency_eV": 2.67, "resistivity_times_mean_free_path_along_best_axis_1e-16_ohm_m2": 27.3, "resistivity_times_mean_free_path_along_worst_axis_1e-16_ohm_m2": 52.4, "spin_polarisation_of_current_percent": 41}, "ground_state": {"method": "r²SCAN", "program": "dft", "energy_above_hull_meV_per_atom": 0, "magnetic_order": "ferrimagnetic"}, "notes_on_the_results": {"notes": ["The plasma frequency is 2.67 eV in the ab plane and 1.63 along c, with a root mean square of 2.38.", "The resistivity times λ is 27.3 × 10⁻¹⁶ Ω m² in the ab plane and 52.4 along c, with a harmonic mean of 32.5.", "The mean plasma frequency is 1.99 eV for the majority spin and 1.29 eV for the minority spin, which add in squares. In these sums the two spins have 0.08 and 0.17 states per eV and atom, with root-mean-square velocities of 4.91 and 2.16 × 10⁵ m/s. With one relaxation time, the current's spin polarisation is 41%, in favour of the majority spin."]}, "run_times": {"this_property": ["r²SCAN single point with band energies, 5 runs (10 atoms, 810 k-points, spin-polarised): from 16 s (bands at 72 k-points) to 25 s (bands at 405 k-points) on 16 vCPUs (AMD EPYC), summing to 97 s.", "BoltzTraP2, band interpolation and Boltzmann transport, 3 runs (10 atoms, 9 bands): from 6 s (72 irreducible k-points) to 9 s (168 irreducible k-points) on 4 vCPUs (AMD EPYC), summing to 22 s.", "Together these used 27 vCPU-minutes."]}}